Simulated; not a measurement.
{"formula": "Li2CoO3", "space_group": "C2/m", "property": "refractive index and optical absorption", "method": {"name": "r²SCAN+U by independent particles, moved to HSE06's gap, without excitons, local fields, phonons or spin–orbit coupling", "program": "dft", "known_error": "We have no test on magnets, and in our tests on 54 other crystals with direct gaps over 1.2 eV, it missed the refractive index measured below the gap by 3% on average."}, "notes": ["In a magnet one shift for all transitions is crude, and those within an ion's own shell, which colour many such crystals, are missing.", "The onsets share the error of HSE06's gap. In our tests on 44 magnetic insulators of 3d metals, HSE06 missed the measured gap, mostly an edge of absorption, by 0.7 eV on average, and was usually too wide.", "Coordinates of k are in the reciprocal axes of the conventional cell.", "The remaining notes are on the crystal's structure and ground state.", "In our tests on oxides, the gap in r²SCAN with a U missed measured ones by 0.5 eV on average, and was about as often too wide as too narrow.", "r²SCAN+U can choose the wrong magnetic order, or give one to a crystal that really has none."], "structure": {"cell": {"a": 4.884, "b": 8.361, "c": 4.971, "beta": 109.84}, "sites": [["Li", "2a", 0, 0, 0], ["Li", "2d", 0, 0.5, 0.5], ["Li", "4g", 0, 0.3397, 0], ["Co", "4h", 0, 0.1706, 0.5], ["O", "4i", 0.2176, 0, 0.7239], ["O", "8j", 0.2496, 0.1811, 0.2766]], "relaxed_in": "r²SCAN+U (U = 2.3 eV on Co)", "starting_structure": "a calculated one from the Materials Project"}, "values": {"refractive_index_at_long_wavelengths": 2.43, "electronic_permittivity": 5.93, "refractive_index_at_589_nm": 2.63, "refractive_index_at_589_nm_by_polarisation": {"along c": 2.41, "perpendicular to the bc plane": 2.69, "along b": 2.79}, "birefringence_at_long_wavelengths": 0.295, "birefringence_at_589_nm": 0.374, "abbe_number": 8.3, "onset_of_direct_absorption_at_1_per_μm_eV": 2.87, "onset_above_band_gap_eV": 0.05, "onset_of_direct_absorption_at_10_per_μm_eV": 3.2, "direct_absorption_at_589_nm_per_μm": 0, "efficiency_of_an_ideal_solar_cell_0.5_μm_thick_by_direct_absorption_percent": 6.0}, "ground_state": {"method": "r²SCAN+U", "program": "dft", "energy_above_hull_meV_per_atom": 0, "magnetic_order": "antiferromagnetic"}, "notes_on_the_results": {"notes": ["Every transition is moved up by 1.26 eV, which makes the least direct gap 2.82 eV, as in HSE06. That is also its band gap.", "The transition across r²SCAN+U's least direct gap, at the zone-boundary point k = (0, 1, 0), is weak: its Kane energy 2|p|²/m is 0.06 eV, as a mean over polarisations. The first transition at that point whose mean Kane energy is 1 eV or more lies 3.01 eV higher.", "Some polarisation reaches 1 per μm at 2.82 eV, and at 3.07 eV all of them do, a spread of 0.24 eV. The first polarisation lies at 13° from a and the last along b, 90° apart.", "Up to 10 eV, the mean ε₂, smoothed by 0.1 eV, has peaks of 8.0 at 3.9 eV, 10 at 4.7 eV, 10 at 5.2 eV and 0.83 at 9.2 eV.", "Sunlight (AM1.5G) offers 2.9 mA/cm² above the band gap of 2.82 eV, of which a film 500 nm thick on a mirror, with no reflection at its front, absorbs 2.6. With only the radiative loss of a perfect absorber with that gap, a film's efficiency would be 6.0%."]}, "run_times": {"this_property": ["HSE06 single point with band energies (12 atoms, 84 k-points, bands at 5 k-points, spin-polarised): 30 s on 16 vCPUs (Intel Xeon).", "r²SCAN+U single point with independent-particle optics (12 atoms, 448 k-points, 78 bands, k·p interpolation between the k-points, spin-polarised): 83 s on 16 vCPUs (Intel Xeon).", "r²SCAN+U single point with independent-particle optics (12 atoms, 448 k-points, 1 k-point for the optics, 26 empty bands, spin-polarised): 77 s on 16 vCPUs (Intel Xeon).", "Together these used 51 vCPU-minutes."]}}